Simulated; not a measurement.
{"what": "the Ta 4f and N 1s XPS lines at a defect", "defect": "a vacancy of N", "place": "4.4 Å inside the electrode from interface 1", "stack": "amorphous Al₂O₃ between TaN(001) electrodes with 4.8 more O per nm²", "series": ["XPS lines: A vacancy of N, in a stack of amorphous Al₂O₃ between TaN(001) electrodes with 4.8 more O per nm², by its depth"], "model": "The clean cell has 327 atoms and an area of 126 Å², with sides of 11.2 and 11.2 Å. It repeats the electrode and the oxide with no vacuum, so it's a shorted capacitor with two interfaces, whose outer planes of metal are 19.5 Å apart. The electrode is 5 atomic planes of stoichiometric rock-salt TaN(001). It has r²SCAN's lattice. The oxide has 6 O atoms beyond its formula for each interface. So thin a glass lies partly in layers along the electrodes. In r²SCAN this glass's bands lie about 0.4 eV higher in its middle than near its faces, which a charged defect feels. The learned potential PET-MAD melted the oxide and cooled it over 19 ps to its bulk's density, with springs that kept the electrode whole and the layers from mixing. r²SCAN took the lowest of 3 such stacks, tried 28 local disturbances on it (none of the last round lowered it by over 0.06 eV), and relaxed its atoms and period. It is one model, and a real interface has many structures. A barrier comes from a straight line through the oxide's inner potentials, extended towards the metal, though in a glass they can bend. ", "method": "XPS binding energies by ΔSCF in VASP 6.6.1, with plane waves to 420 eV and PAW potentials, in the meta-GGA r²SCAN, the meta-GGA LAK and the GGA PBEsol, each self-consistent. A binding energy is the total energy with one core electron taken from one atom, less the ground state's, with the atoms held. The valence electrons relax about the hole. The hole is spherical and has no spin, and the other core electrons are frozen, so there are no multiplets, spin–orbit splittings, satellites or widths. The structures were relaxed beforehand in our DFT code's r²SCAN. The runs have the one k-point (¼, ¼, 0), 0.2 eV of Gaussian smearing and no spin. The electron goes to the Fermi level, so the cell stays neutral. The hole's periodic images are removed by this study's own model of a Gaussian charge between grounded plates, with the oxide's calculated optical permittivity. The metal's electrons screen the hole, partly on its own atom, whose gain is counted in the bands within about 1 eV of the Fermi level. Holes are made only in the metal and within about 5.5 Å of it, since in so small a cell a further one and its images can pull the oxide's conduction band down to the Fermi level. The defect has the lowest form that a search found near its site, from starts that were built by rule or proposed by learned potentials. It's named as it was built, and its bonds show what it became. Only a few of the added and near atoms have a hole. Most near ones were picked for a bond to an added atom or for the largest change of their potential in our DFT code, so they aren't typical. The Fermi level sets its charge. Its own images are removed by that model too, with the static permittivity and a charge that is fitted to the far atoms' levels. The PAW files are Al_GW, N, O and Ta_sv_GW. Where mixing didn't settle, a run went on by direct minimisation, and any error from FEXCP is that first try's.", "known_errors": "Against measurements, this study's HSE06 values (r²SCAN's at metals) were off on average by 0.32 eV (28.4%) in 55 shifts of atoms at interfaces or defects (with the right sign in 50 of the 51 of 0.3 eV or more), 0.33 eV (12.1%) in 16 shifts between layers (with the right sign in 16 of the 16 of 0.3 eV or more) and 0.42 eV (42% of a typical shift of 1 eV) in 38 lines counted from another element's or from a metal's Fermi level. Our marks are 25% with nine right signs in ten for each of the first two groups, and 0.5 eV for the third. By those, the first misses. Without GeO₂'s values, whose miss led us to change Ge's PAW file, the first group was 0.29 eV (26.6%) off, and the first misses. 49 more measured values have no calculated one. A measured peak's assignment to a bonding is itself often inferred, and some were measured on another shell, as Ga's and Ge's 3d. As a test of the frozen core, HSE06's shifts between gas molecules were set against all-electron ΔSCF in PySCF: Ta 4f was, in one shift, 0.02 eV (1%) too small; N 1s was, on average over 5 shifts, 0.07 eV (2%) off. The oxide's binding energies include this model's interface dipole, and are probably too high: against 18 measurements, such stacks' barriers for electrons in our DFT code's HSE06 were 0.8 eV off on average (25%) with oxidised interfaces and 1.3 eV (42%) with stoichiometric ones, mostly too low. In r²SCAN, in two stacks on Ru, a 4 × 4 mesh of k-points lowered the metal's line by 0.12 to 0.13 eV, which can be most of a metal atom's shift, and six of the oxide's by up to 0.06 eV (6% of a shift of 1 eV). In four stacks, twice the area moved eight of the oxide's lines by −0.07 to +0.12 eV. It raised most those whose hole draws part of an electron into the oxide, as happens where the barrier is low. ", "notes": ["In r²SCAN this glass's bands lie about 0.4 eV higher in its middle than near its faces, which a charged defect feels. "], "conventions": "A shift is positive where the binding energy is higher, and counts from a layer's mean line in the clean stack: Ta 4f and N 1s from that of the electrode. A mean line is that of the layer's regular inner atoms, with their mean initial state and the mean screening of up to three of them. In the oxide they are those 3 to 5.5 Å from the metal, which screens them more than it would a thick film, and so unevenly that this zero is uncertain by a few tenths of an eV. A shift's initial-state part is that of the core's Kohn–Sham level in the ground state, and its final-state part is the rest, which comes from how the hole is screened. Each binding energy is calculated as a difference from the same line in a gas, and put on an absolute scale by the measured N 1s at 405.56 eV in NH₃ (as given in Huang, J. Chem. Theory Comput., 20, 7990, 2024). A shift uses no measured value. Bader charges are our DFT code's, in r²SCAN, without the hole. Atoms keep their numbers in the clean stack. A depth counts from the plane that divides two layers, which an interface's own atoms can lie on either side of. Added atoms follow the last. A change is an atom's binding energy with the defect, less its own in the clean stack. Places in Å count from the defect's centre, with z across the layers.", "mean_lines_of_the_clean_stack": [{"line": "Ta 4f", "layer": "electrode", "inner_atoms": 13, "of_which_a_hole_counts_in_the_mean": 1, "shift_eV": "the zero", "Ta 4f binding energy from the Fermi level, less that of gaseous TaF₅ from the vacuum, eV": {"r²SCAN": -11.74, "LAK": -11.65, "PBEsol": -11.28}, "standard_deviation_of_their_initial_state_shifts_in_PBEsol_eV": 0.23}, {"line": "N 1s", "layer": "electrode", "inner_atoms": 13, "of_which_a_hole_counts_in_the_mean": 1, "shift_eV": "the zero", "N 1s binding energy from the Fermi level, eV": {"r²SCAN": 398.15, "LAK": 398.1, "PBEsol": 398.43}, "standard_deviation_of_their_initial_state_shifts_in_PBEsol_eV": 0.1}], "the_same_atoms_in_the_clean_stack": [{"atom": "Ta57", "place": "4.4 Å into the electrode from the electrode's outer plane at interface 1", "bonds_angstrom": {"N53": 2.095, "N54": 2.134, "N27": 2.153, "N55": 2.169, "N79": 2.23, "N63": 2.355}, "bader_charge": 2.08, "Ta 4f shift, eV": {"r²SCAN": 0.33, "LAK": 0.36, "PBEsol": 0.27}, "parts_of_PBEsol's_shift_eV": {"initial_state": 0.29, "final_state": -0.02}, "Ta 4f binding energy from the Fermi level, less that of gaseous TaF₅ from the vacuum, eV": {"r²SCAN": -11.41, "LAK": -11.29, "PBEsol": -11.01}}, {"atom": "N70", "place": "4.4 Å into the electrode from the electrode's outer plane at interface 2", "bonds_angstrom": {"Ta50": 2.138, "Ta102": 2.176, "Ta74": 2.23, "Ta77": 2.25, "Ta64": 2.264, "Ta73": 2.311}, "bader_charge": -1.85, "N 1s shift, eV": {"r²SCAN": 0.02, "LAK": 0.02, "PBEsol": 0.01}, "parts_of_PBEsol's_shift_eV": {"initial_state": 0.05, "final_state": -0.04}, "N 1s binding energy from the Fermi level, eV": {"r²SCAN": 398.17, "LAK": 398.12, "PBEsol": 398.44}}], "with_the_defect": [{"place": "4.4 Å into the electrode from the electrode's outer plane at interface 1", "atoms_with_a_hole": [{"atom": "Ta57", "which": "1.8 Å from the defect's centre", "place": "4.4 Å into the electrode from the electrode's outer plane at interface 1", "bonds_angstrom": {"N63": 2.221, "N27": 2.224, "N53": 2.229, "N55": 2.262, "N79": 2.278}, "bader_charge": 1.47, "Ta 4f shift, eV": {"r²SCAN": -0.35, "LAK": -0.35, "PBEsol": -0.38}, "parts_of_PBEsol's_shift_eV": {"initial_state": -0.42, "final_state": 0.04}, "Ta 4f binding energy from the Fermi level, less that of gaseous TaF₅ from the vacuum, eV": {"r²SCAN": -12.09, "LAK": -11.99, "PBEsol": -11.67}, "change_eV": {"r²SCAN": -0.69, "LAK": -0.71, "PBEsol": -0.66}, "parts_of_PBEsol's_change_eV": {"initial_state": -0.71, "final_state": 0.05}}, {"atom": "N70", "which": "3.2 Å from the defect's centre", "place": "4.4 Å into the electrode from the electrode's outer plane at interface 1", "bonds_angstrom": {"Ta50": 2.184, "Ta77": 2.223, "Ta74": 2.225, "Ta102": 2.26, "Ta73": 2.287, "Ta64": 2.289}, "bader_charge": -1.83, "N 1s shift, eV": {"r²SCAN": -0.38, "LAK": -0.39, "PBEsol": -0.36}, "parts_of_PBEsol's_shift_eV": {"initial_state": -0.28, "final_state": -0.08}, "N 1s binding energy from the Fermi level, eV": {"r²SCAN": 397.77, "LAK": 397.71, "PBEsol": 398.07}, "change_eV": {"r²SCAN": -0.4, "LAK": -0.41, "PBEsol": -0.37}, "parts_of_PBEsol's_change_eV": {"initial_state": -0.32, "final_state": -0.05}}], "near_atoms_angstrom": {"Ta57": [-0.48, 1.78, 0.01], "Ta74": [1.87, 0.21, 0.0], "Ta86": [-0.13, -0.17, 2.04], "Ta34": [-0.1, -0.18, -2.07], "Ta64": [0.27, -2.14, -0.04], "Ta65": [-2.09, -0.55, -0.01], "N63": [1.63, 2.46, -0.09], "N27": [-0.51, 2.02, -2.2], "N79": [-0.49, 2.02, 2.27], "N92": [2.06, 0.2, 2.29], "N40": [2.09, 0.2, -2.26], "N55": [-2.74, 1.59, 0.02], "N70": [2.55, -1.91, 0.0], "N82": [0.29, -2.36, 2.17], "N83": [-2.26, -0.54, 2.28], "N31": [-2.28, -0.52, -2.31], "N30": [0.31, -2.35, -2.33]}, "PBEsol's initial-state changes of the near atoms' lines, with no hole, eV": {"Ta57 4f": -0.71, "Ta74 4f": -0.46, "Ta86 4f": -0.39, "Ta34 4f": -0.41, "Ta64 4f": -0.44, "Ta65 4f": -0.3, "N63 1s": -0.1, "N27 1s": 0.06, "N79 1s": 0.0, "N92 1s": -0.18, "N40 1s": 0.21, "N55 1s": -0.3, "N70 1s": -0.32, "N82 1s": -0.24, "N83 1s": 0.06, "N31 1s": -0.19, "N30 1s": 0.22}}], "agreement_of_the_functionals_on_the_changes": {"margin": 0.1, "all methods": {"on_each_atom's_sign": {"agree": 2, "disagree": 0}, "on_each_pair's_order": {"agree": 1, "disagree": 0}}, "LAK against r²SCAN": {"on_each_atom's_sign": {"agree": 2, "disagree": 0}, "on_each_pair's_order": {"agree": 1, "disagree": 0}, "mean_difference": -0.015, "mean_absolute_difference_as_percent_of_the_mean_size": 2.8, "mean_absolute_difference_in_changes_between_atoms_as_percent_of_their_mean_size": 3.4}, "PBEsol against r²SCAN": {"on_each_atom's_sign": {"agree": 2, "disagree": 0}, "on_each_pair's_order": {"agree": 1, "disagree": 0}, "mean_difference": 0.03, "mean_absolute_difference_as_percent_of_the_mean_size": 5.5, "mean_absolute_difference_in_changes_between_atoms_as_percent_of_their_mean_size": 0.0}}, "median minutes for one hole on 32 CPUs, with each functional starting from the last one's orbitals": {"PBEsol": 7.9, "r²SCAN": 10.4, "LAK": 8.6}, "run_times": ["single points of the ground state in VASP, in PBEsol, then r²SCAN, then LAK, 2 runs (326 to 327 atoms): 1,024 to 1,138 s each on 32 vCPUs (Intel Xeon).", "single points with a core hole in VASP, in PBEsol, then r²SCAN, then LAK, 6 runs (326 to 327 atoms): 841 to 3,647 s each on 32 vCPUs (AMD EPYC, Intel Xeon)."]}